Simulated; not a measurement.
{"material": "amorphous SiO₂/largely crystalline HfO₂ with an oxide layer of Na", "family": "dipole layers between amorphous silica and largely crystalline hafnia", "design": {"dopant": "Na", "codopant": null, "share": 50}, "added_cations_1e14_per_cm2": {"Na": 7.26}, "method": "Learned potentials made this structure. NEP89 quenched the two films, and PET-MAD relaxed them, and then, with every mass set to 25 u, melted the middle of the stack at 5000 K, held it at 3200 K for 4.5 ps, cooled it to 1400 K in 9 ps and then to 100 K, and relaxed it. r²SCAN at 500 eV (PAW, Γ point, dipole correction) then relaxed it for up to 12 steps, towards 0.12 eV/Å. Atoms tagged 0 stayed where the potentials put them, and those tagged 2 moved as one body. The undoped stacks' and crystalline oxides' values were calculated beforehand in the DFT code, with the same PAW files. A threshold shift is the vacuum step of a blank, which is the same stack with a layer of HfO₂, less this stack's.", "check_against_measurements": "This method missed its check: for six elements, differences between mean shifts were 0.32 V off, where 0.25 was allowed and predicting no change gives 0.44. That supports a large change's direction, and not its size. The other quantities are unchecked. No measured shift was compared for Na.", "limits": "There is no silicon channel, gate metal or fixed charge, and the layer was put at the interface by hand. The potentials have no explicit long-range electrostatics. PET-MAD's energies favour large dipoles more than r²SCAN's do, so it probably exaggerates differences between layers. The slab's free faces can set its gap. The melt's height is fixed by an assumed volume for each oxide, which the added thickness mostly repeats.", "note": "This is one small glass. Its step scatters from glass to glass by 0.6 to 1.2 V, depending on the layer, so only the mean of many is a prediction. A state's shares are as the DFT code divides it among the atoms, and another division would give other shares.", "zero_of_the_shifts": "The blank only adds HfO₂ to HfO₂, which should shift nothing, yet its vacuum step lies 0.26 ± 0.05 V from that of the stack with no layer, for an unknown cause. So the zero of these shifts is unsure by about that much, and those from the blank were mostly more negative than the measured ones.", "threshold_shift_of_all_cells_V": {"mean": -1.595, "standard_error": 0.097, "cells": 127, "mean_from_the_stack_with_no_layer": -1.33}, "r2SCAN": {"vacuum_step_hafnia_less_silica_eV": 1.745, "slab_gap_eV": 2.852, "highest_filled_state_shares": {"Si": 0.0, "O": 0.95, "Hf": 0.05, "Na": 0.0}, "lowest_empty_state_shares": {"Si": 0.23, "O": 0.68, "Hf": 0.0, "Na": 0.09}, "threshold_shift_V": -3.118, "largest_force_left_eV_per_angstrom": 0.092, "dopants": {"Na": {"effective_coordination_number": 4.33, "oxygen_bond_angstrom": 2.339, "share_of_its_oxygens_on_Si": 0.74, "share_of_its_oxygens_on_Hf": 0.42}}, "Si_O_Si_bridges": 43, "oxygens_on_one_Si": 10, "O_O_bonds": 0}, "structure_from_the_learned_potentials": {"cell_angstrom": [10.5, 10.5, 28.0], "elements": "Si Si Si O Si O Si O O O O Si Si Si Si O O Si O Si Si O O Si O Si O O Si O O Si O Si O Si Si O Si Si Si O O O O O O O O Si O O O O Si O O O O O O O O O O O O O O O O O O Hf Hf O O O O O O O O O Hf O O O O O O O O Hf O O O Hf O Hf O O Hf O Hf Hf Hf O O O Hf O O Hf Hf O O Hf O O Hf Hf O O O Hf Hf O O Hf Hf O Hf O O O O Hf Hf O O Hf O O O Na Na O Na Na Na O Na Na Na O", "tags": "101111000111011101011101101001101000010001110000010101001001000001010111211112112111222122212111221211221122222222112222112121111211212112121221111111111111", "positions_angstrom": [[4.458, 6.341, 10.709], [4.583, 10.281, 6.158], [7.705, 4.987, 14.026], [4.571, 7.374, 11.926], [8.742, 2.392, 10.884], [8.312, 3.766, 10.104], [7.96, 3.932, 8.544], [3.571, 0.845, 5.401], [2.392, 4.998, 7.663], [3.914, 2.123, 11.825], [5.717, 6.668, 9.718], [9.264, 6.346, 11.998], [2.43, 1.911, 5.917], [3.222, 0.658, 11.516], [5.038, 3.775, 14.56], [2.909, 0.684, 9.869], [4.439, 0.126, 7.761], [3.574, 3.685, 11.992], [9.932, 1.533, 7.417], [0.569, 3.799, 12.294], [7.258, 2.11, 13.52], [7.891, 5.653, 12.557], [4.771, 2.489, 8.939], [4.464, 8.694, 12.932], [8.128, 3.412, 13.998], [3.667, 1.329, 8.563], [3.114, 6.482, 9.77], [2.744, 3.464, 5.489], [8.448, 7.494, 6.715], [9.803, 7.444, 13.068], [5.621, 8.98, 13.992], [3.612, 7.319, 6.446], [0.581, 3.44, 13.782], [7.721, 10.218, 5.977], [0.664, 5.128, 5.797], [2.115, 6.365, 8.494], [6.062, 6.389, 8.184], [10.268, 2.65, 11.341], [2.249, 4.91, 6.038], [8.604, 1.15, 8.27], [9.87, 1.815, 5.813], [4.488, 4.79, 11.208], [0.44, 8.682, 10.056], [8.998, 6.906, 10.487], [9.361, 3.34, 5.476], [0.924, 1.578, 5.348], [7.606, 2.42, 8.086], [9.434, 7.773, 7.993], [8.337, 8.736, 5.675], [10.121, 7.506, 9.45], [4.711, 6.505, 7.324], [7.672, 0.808, 14.313], [7.852, 10.403, 7.59], [4.525, 3.538, 16.059], [9.651, 4.77, 6.219], [9.295, 4.494, 7.792], [0.624, 6.211, 9.05], [6.132, 10.405, 5.632], [3.072, 6.178, 5.389], [10.396, 5.201, 11.816], [4.128, 8.732, 5.859], [7.008, 7.414, 7.409], [8.808, 6.131, 5.885], [6.715, 4.896, 8.174], [2.352, 7.602, 7.455], [1.85, 0.348, 12.242], [8.712, 0.802, 5.234], [3.083, 8.32, 13.771], [2.51, 1.845, 7.545], [8.946, 1.109, 9.842], [8.553, 5.787, 15.105], [2.03, 3.895, 11.503], [8.661, 1.767, 22.693], [6.611, 10.078, 15.538], [8.542, 10.421, 18.518], [4.179, 6.609, 16.557], [4.601, 8.712, 19.094], [8.631, 3.518, 20.739], [2.826, 8.695, 17.16], [7.56, 5.552, 18.071], [0.976, 8.753, 22.766], [7.485, 8.677, 18.473], [9.934, 7.145, 17.118], [1.904, 0.242, 18.28], [4.785, 5.255, 21.223], [8.664, 8.759, 22.702], [8.628, 0.006, 20.747], [4.283, 9.978, 11.921], [5.905, 3.509, 20.926], [3.415, 1.76, 22.705], [8.634, 7.017, 20.737], [3.751, 4.077, 13.59], [0.661, 7.012, 20.937], [0.836, 1.911, 17.649], [4.825, 10.423, 16.451], [9.92, 5.28, 19.121], [3.416, 8.75, 22.693], [7.375, 7.008, 22.319], [1.273, 1.643, 15.867], [10.041, 5.263, 21.224], [9.878, 3.577, 17.104], [4.459, 1.688, 18.936], [7.369, 3.513, 22.319], [3.382, 6.989, 20.745], [0.742, 5.214, 17.457], [3.906, 10.367, 18.178], [10.041, 8.758, 21.236], [3.375, 0.012, 20.748], [3.376, 3.5, 20.739], [3.414, 5.246, 22.699], [10.041, 1.761, 21.231], [0.974, 1.761, 22.761], [0.971, 5.261, 22.757], [7.372, 0.01, 22.327], [2.663, 7.428, 15.532], [0.831, 8.592, 15.502], [0.653, 3.511, 20.94], [2.126, 0.007, 22.336], [6.225, 8.756, 22.751], [0.654, 0.008, 20.953], [8.587, 7.097, 18.667], [9.53, 7.56, 15.123], [6.22, 5.26, 22.748], [1.771, 6.727, 18.334], [8.661, 5.267, 22.69], [8.472, 3.751, 18.562], [4.787, 3.448, 18.075], [10.022, 8.781, 19.152], [7.378, 0.542, 17.12], [2.124, 7.003, 22.33], [3.708, 6.987, 18.5], [1.427, 5.867, 15.634], [4.784, 1.76, 21.229], [1.974, 3.659, 17.79], [6.222, 1.766, 22.752], [9.592, 1.816, 19.053], [7.928, 8.548, 15.535], [4.792, 8.754, 21.226], [0.81, 9.0, 17.583], [5.9, 0.01, 20.942], [10.056, 10.485, 17.18], [2.125, 3.507, 22.328], [5.907, 7.005, 20.928], [4.615, 5.236, 19.019], [6.671, 3.102, 18.096], [4.841, 3.833, 7.351], [0.61, 0.312, 10.36], [6.12, 5.004, 14.465], [1.265, 8.54, 12.161], [2.19, 3.589, 15.225], [0.873, 3.857, 9.394], [5.726, 2.468, 13.877], [6.44, 6.578, 16.23], [9.754, 2.237, 15.075], [1.902, 0.109, 14.474], [7.628, 1.971, 11.939]]}, "structure_after_r2SCAN": {"cell_angstrom": [10.5, 10.5, 28.0], "elements": "Si Si Si O Si O Si O O O O Si Si Si Si O O Si O Si Si O O Si O Si O O Si O O Si O Si O Si Si O Si Si Si O O O O O O O O Si O O O O Si O O O O O O O O O O O O O O O O O O Hf Hf O O O O O O O O O Hf O O O O O O O O Hf O O O Hf O Hf O O Hf O Hf Hf Hf O O O Hf O O Hf Hf O O Hf O O Hf Hf O O O Hf Hf O O Hf Hf O Hf O O O O Hf Hf O O Hf O O O Na Na O Na Na Na O Na Na Na O", "tags": "101111000111011101011101101001101000010001110000010101001001000001010111211112112111222122212111221211221122222222112222112121111211212112121221111111111111", "positions_angstrom": [[4.445, 6.3, 10.707], [4.583, 10.281, 6.158], [7.717, 4.887, 13.98], [4.58, 7.306, 11.932], [8.698, 2.355, 10.901], [8.363, 3.745, 10.086], [7.96, 3.932, 8.544], [3.571, 0.845, 5.401], [2.392, 4.998, 7.663], [3.975, 2.072, 11.767], [5.7, 6.647, 9.711], [9.271, 6.257, 11.947], [2.43, 1.911, 5.917], [3.248, 0.62, 11.49], [5.027, 3.708, 14.536], [2.91, 0.658, 9.847], [4.439, 0.126, 7.761], [3.569, 3.614, 11.957], [9.932, 1.533, 7.417], [0.545, 3.743, 12.321], [7.216, 2.02, 13.482], [7.919, 5.52, 12.489], [4.771, 2.489, 8.939], [4.468, 8.655, 12.902], [8.112, 3.305, 13.957], [3.667, 1.329, 8.563], [3.103, 6.476, 9.767], [2.744, 3.464, 5.489], [8.448, 7.494, 6.715], [9.819, 7.348, 12.998], [5.633, 8.957, 13.935], [3.612, 7.319, 6.446], [0.511, 3.508, 13.829], [7.721, 10.218, 5.977], [0.664, 5.128, 5.797], [2.115, 6.365, 8.494], [6.062, 6.389, 8.184], [10.201, 2.567, 11.439], [2.249, 4.91, 6.038], [8.604, 1.15, 8.27], [9.87, 1.815, 5.813], [4.442, 4.735, 11.147], [0.404, 8.695, 10.087], [8.986, 6.844, 10.445], [9.361, 3.34, 5.476], [0.924, 1.578, 5.348], [7.606, 2.42, 8.086], [9.434, 7.773, 7.993], [8.337, 8.736, 5.675], [10.105, 7.518, 9.46], [4.711, 6.505, 7.324], [7.68, 0.69, 14.189], [7.852, 10.403, 7.59], [4.488, 3.528, 16.022], [9.651, 4.77, 6.219], [9.295, 4.494, 7.792], [0.62, 6.246, 9.025], [6.132, 10.405, 5.632], [3.072, 6.178, 5.389], [10.414, 5.12, 11.69], [4.128, 8.732, 5.859], [7.008, 7.414, 7.409], [8.808, 6.131, 5.885], [6.715, 4.896, 8.174], [2.352, 7.602, 7.455], [1.88, 0.37, 12.247], [8.712, 0.802, 5.234], [3.079, 8.312, 13.726], [2.51, 1.845, 7.545], [8.941, 1.093, 9.838], [8.554, 5.716, 15.035], [2.003, 3.767, 11.518], [8.642, 1.769, 22.605], [6.649, 10.032, 15.52], [8.555, 10.434, 18.43], [4.17, 6.599, 16.476], [4.597, 8.706, 19.009], [8.611, 3.52, 20.65], [2.81, 8.698, 17.083], [7.563, 5.56, 17.978], [0.957, 8.755, 22.678], [7.482, 8.696, 18.308], [9.926, 7.118, 17.043], [1.89, 0.244, 18.201], [4.766, 5.257, 21.135], [8.645, 8.761, 22.614], [8.609, 0.008, 20.658], [4.28, 9.905, 11.846], [5.886, 3.51, 20.838], [3.396, 1.762, 22.617], [8.614, 7.019, 20.649], [3.754, 4.01, 13.542], [0.641, 7.014, 20.849], [0.84, 1.924, 17.577], [4.862, 10.377, 16.423], [9.903, 5.278, 19.031], [3.397, 8.752, 22.605], [7.355, 7.01, 22.231], [1.32, 1.645, 15.805], [10.022, 5.265, 21.136], [9.877, 3.56, 17.028], [4.46, 1.67, 18.867], [7.35, 3.515, 22.231], [3.362, 6.991, 20.657], [0.72, 5.203, 17.396], [3.888, 10.357, 18.131], [10.022, 8.76, 21.148], [3.356, 0.014, 20.66], [3.357, 3.502, 20.651], [3.395, 5.248, 22.611], [10.022, 1.763, 21.143], [0.955, 1.763, 22.673], [0.952, 5.263, 22.669], [7.353, 0.012, 22.239], [2.644, 7.401, 15.488], [0.816, 8.582, 15.408], [0.634, 3.513, 20.852], [2.106, 0.008, 22.248], [6.206, 8.758, 22.662], [0.635, 0.01, 20.865], [8.562, 7.106, 18.588], [9.548, 7.486, 15.073], [6.201, 5.261, 22.66], [1.77, 6.717, 18.226], [8.642, 5.269, 22.602], [8.454, 3.744, 18.481], [4.745, 3.449, 18.044], [10.008, 8.794, 19.047], [7.444, 0.595, 16.992], [2.105, 7.005, 22.242], [3.697, 6.984, 18.438], [1.393, 5.863, 15.553], [4.765, 1.762, 21.141], [1.986, 3.668, 17.721], [6.203, 1.768, 22.664], [9.587, 1.812, 18.967], [7.96, 8.494, 15.446], [4.773, 8.756, 21.138], [0.797, 9.025, 17.487], [5.881, 0.012, 20.854], [10.059, 10.508, 17.077], [2.106, 3.509, 22.24], [5.887, 7.007, 20.84], [4.615, 5.252, 18.94], [6.638, 3.135, 18.011], [4.766, 3.892, 7.417], [0.62, 0.332, 10.389], [6.124, 4.917, 14.387], [1.179, 8.609, 12.275], [2.176, 3.618, 15.213], [0.58, 4.062, 9.575], [5.697, 2.363, 13.907], [6.42, 6.492, 16.183], [9.743, 2.094, 15.044], [2.111, 0.094, 14.514], [7.503, 1.955, 11.869]]}, "run_times": ["melt and quench of 2 cells with the learned potential PET-MAD, 64 runs (156 atoms): 2,113 to 5,849 s each on 4 vCPUs (AMD EPYC, Intel Xeon).", "r²SCAN relaxation, 127 runs (156 atoms): 108 to 734 s each on 16 vCPUs (AMD EPYC, Intel Xeon).", "HSE06 single point, 4 runs (156 atoms): 373 to 751 s each on 16 vCPUs (AMD EPYC, Intel Xeon)."]}